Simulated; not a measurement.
{"property": "capture of carriers at a defect's level", "host": "monoclinic HfO₂", "formula": "HfO2", "space_group": "P2_1/c", "defect": "a vacancy of O next to a vacancy of O", "symbol": "v_O–v_O", "level": "(-1/-2)", "lies_on": "site 1 of O's 2 kinds (4 Hf at a mean 2.20 Å in the crystal) and site 1 of O's 2 kinds (4 Hf at a mean 2.20 Å in the crystal)", "series": ["Capture at the levels of v_O–v_O in monoclinic HfO₂", "Capture at the (-1/-2) level of v_O in monoclinic HfO₂, alone and with a neighbouring defect"], "method": "Every value is calculated by DFT, and not measured, in our plane-wave PAW DFT code. Each is under its method's name: the screened hybrid HSE06; DD-r²SCAN, which is r²SCAN with a share of 1/ε∞ = 0.22 of unscreened exact exchange; the middle-range hybrid HISS; or plain r²SCAN, whose gap is too narrow. The cell has 144 sites, on r²SCAN's lattice, with one mean-value k-point and smooth cutoffs centred on 510 eV (HSE06 and HISS) and 540 eV (DD-r²SCAN and r²SCAN). Each charge's start came from a search of many sites, shapes and spins in r²SCAN and HSE06, on an earlier build. HSE06 relaxed those starts. To find two states that a downhill path joins, one charge's structure is then given the other charge and relaxed. Each method relaxed both states at those spins, and followed each along the line through the minima, with closed shells kept unpolarised. Lower electronic states were searched for at both minima's structures, and not at the other points. The points take a looser SCF tolerance than the default, which moved a test's energy by under 0.2 meV. Where the carrier leaves its orbital on the defect, the difference of the two curves is extended as a straight line. Levels have Kumagai and Oba's correction (Phys. Rev. B 89, 195205), and count from that method's own band edges. The ions beyond the cell are added, as a second vibration that a point charge displaces, to the relaxation energies, Huang–Rhys factors, light, barriers and cross-sections. Cross-sections follow Alkauskas, Yan and Van de Walle (Phys. Rev. B 90, 075202), on each method's anharmonic curves. All take HSE06's electron–phonon coupling with the bands within 26 meV of the edge, uncorrected for the cell's charge, and a point charge's Sommerfeld factor at HSE06's harmonic mean mass. That analysis is by our own code. There is no spin–orbit coupling, dispersion term, vibrational entropy or narrowing of the gap by vibrations.", "lab_check": {"result": "This kind missed most of the marks that were set before it was compared with measurements. Only its levels passed. The figures are HSE06's, mostly for Si, Ge and GaN, and no gate oxide or silicon nitride was checked.", "levels": "Passed in HSE06 and DD-r²SCAN, and missed in the other two. 55 of 57 were found, and missed by 0.13 eV on average (10% of the gap), and by up to 0.67. DD-r²SCAN's missed by 0.13, HISS's by 0.18 and r²SCAN's by 0.28. Differences within a host missed by 0.14 eV, which is 90% of their mean size, though those over 0.2 eV had the right sign in 93% of pairs. The only three in oxides (Ga₂O₃ and ZnO) were all about 0.4 eV too shallow (34 to 71% of their depth). HSE06's gaps of GaN and AlN are 8% too narrow, and the other hybrids' 5 to 16% too wide. Oxides' gaps may be further off.", "relaxation_energies": "Missed. 20 were too large by 0.17 eV on average (53% of the measured mean), as an offset and not a factor, and the other hybrids' were larger still. In GaN about 0.07 eV of that comes from how the measured ones are defined. Changes within a host were good to 28%, and those over 0.1 eV had the right sign in 96% of pairs. Ten phonon energies were 37% too low, largely as they leave out the ions beyond the cell.", "light": "Missed. All 16 energies were too low, by 0.45 eV on average (17%; DD-r²SCAN's missed by 12% and HISS's by 11%) and by up to 1.3 in ZnO, though changes over 0.2 eV within a host all had the right sign. Ten widths in GaN were within 11% on average, but their order was unreliable.", "cross_sections": "Missed badly. 30 of 44 got a value. The 16 that release under three times their relaxation energy were off by a median factor of 10, and by up to 10⁵. The other 14 were off by a median factor of about 6,000, and by up to 10¹⁰ or more, nearly all too low, as were all 7 at attractive centres.", "barriers": "Missed. The cross-sections' own had a value for only 11, which missed by 0.02 eV on average, or as much as their size. Of the 16 classical barriers on the curves, 8 were under 0.1 eV, and the rest were 0.12 to 2.3 eV. So a high barrier or a small cross-section here doesn't show that the real capture is slow."}, "known_error": "A random sample, of 69 levels of 25 defects, was repeated in HSE06 in a cell about twice as large, at one k-point. In gaps over 2 eV the levels moved by 0.3% of the gap on average, the relaxation energies by 1.5% of their mean and the barriers by 5% of theirs. In narrower gaps those were 1.3%, 7% and 27%, the last mostly in a few cases. Cross-sections typically moved under twofold, but at worst by over 10⁵ (in Ge). By the later, fuller set of those repeats, about one in nine distances between the minima, and one in seven Huang–Rhys factors, moved by 10% or more. Searching 26 crossings in all coordinates changed their barriers by about 20% of their mean, and lowered 5 by over 0.1 eV. In a small cell, VASP's HSE06 repeated 172 sums of the two relaxation energies to 0.3% of their mean in the wider gaps, and to 0.5% in the narrower. In one more it ended in another electronic state, and was 55% higher. A barrier that rests on an extended curve is rough. Searching 61 defects again, with three times the random moves, found a lower state at 7 of their 183 stable charges (4%).", "definitions": "Q is the mass-weighted distance along the straight line from the higher charge's minimum (x = 0) to the lower's (x = 1). A charge's relaxation energy is its energy at the other's structure above its own minimum. Its phonon energy is from the cell's curvature along Q about that minimum, and its Huang–Rhys factor counts the phonons in its relaxation. A barrier on the curves is the least classical energy at which the two states meet, with the carrier at its band's edge. Tunnelling or a crossing off the line can make a real activation energy far lower, and a repulsive centre's field adds to it. Marcus's is (released − λ)²/4λ, for the mean relaxation energy λ, where the two are within twofold. A capture is inverted if it releases more than the final charge's relaxation energy. Light's energies are vertical ones, between the level and that band's edge. They're given where they lie in the gap and both charges keep the carrier on the defect, and don't show that it glows. A width is at half height, for a Gaussian. It takes one vibration along the line for all those in the cell, and so is narrower than they would give wherever soft and stiff ones both take part. A cross-section is for direct capture by many phonons alone, into one final structure, and is the coefficient over √(3kT/m), with the density-of-states mass. It leaves out capture through excited or hydrogen-like states, other vibrations, Auger capture and light, so a real one can be far larger. The carrier is taken to be in its band, though many oxides trap holes by themselves. A host's atom between the sites, with an empty site beside it, has sometimes just swung aside by about 1 Å, with its bonds whole. A small v is a vacancy.", "notes_with_values_in_HSE06_unless_they_name_another_method": ["In this host HSE06 traps a hole with no defect, about 0.11 eV from its band's edge. So a defect binds one only by as much as its level is deeper than that.", "Some of these results are doubtful; see the notes after them."], "band_gap_eV": {"HSE06": 5.72, "DD-r²SCAN": 6.58, "HISS": 6.58, "r²SCAN": 4.59}, "level_above_valence_band_eV": {"HSE06": 5.31, "DD-r²SCAN": 5.87, "HISS": 6.07, "r²SCAN": 4.45}, "distance_between_the_minima_u½Å": {"HSE06": 1.95, "DD-r²SCAN": 1.98, "HISS": 2.01, "r²SCAN": 1.7}, "longest_move_of_an_atom_Å": {"HSE06": 0.08, "DD-r²SCAN": 0.08, "HISS": 0.08, "r²SCAN": 0.06}, "part_of_each_relaxation_energy_from_ions_beyond_the_cell_eV": 0.28, "states": [{"charge": -1, "net_spin_μB": 1, "structure_in_HSE06": "A 4-fold site of O is empty. A 4-fold site of O is empty. The two empty sites are 2.57 Å apart.", "relaxation_energy_eV": {"HSE06": 0.63, "DD-r²SCAN": 0.65, "HISS": 0.68, "r²SCAN": 0.56}, "phonon_energy_meV": {"HSE06": 27, "DD-r²SCAN": 28, "HISS": 28, "r²SCAN": 28}, "Huang_Rhys_factor": {"HSE06": 16.0, "DD-r²SCAN": 17.0, "HISS": 17.0, "r²SCAN": 13.0}}, {"charge": -2, "net_spin_μB": 0, "structure_in_HSE06": "A 4-fold site of O is empty. A 4-fold site of O is empty. The two empty sites are 2.57 Å apart.", "relaxation_energy_eV": {"HSE06": 0.6, "DD-r²SCAN": 0.62, "HISS": 0.64, "r²SCAN": 0.51}, "phonon_energy_meV": {"HSE06": 27, "DD-r²SCAN": 27, "HISS": 28, "r²SCAN": 27}, "Huang_Rhys_factor": {"HSE06": 15.0, "DD-r²SCAN": 16.0, "HISS": 16.0, "r²SCAN": 12.0}}], "electron_capture": {"reaction": "v_O–v_O(-1) + e⁻ → v_O–v_O(-2)", "centre": "repulsive", "energy_released_eV": {"HSE06": 0.4, "DD-r²SCAN": 0.71, "HISS": 0.51, "r²SCAN": 0.13}, "barrier_on_the_curves_eV": {"HSE06": 0.02, "DD-r²SCAN": 0.0, "HISS": 0.01, "r²SCAN": 0.08}, "Marcus's_barrier_eV": {"HSE06": 0.02, "DD-r²SCAN": 0.0, "HISS": 0.01, "r²SCAN": 0.08}, "emitted_light_eV": {"DD-r²SCAN": 0.1}, "absorbed_light_that_frees_the_carrier_eV": {"HSE06": 1.04, "DD-r²SCAN": 1.37, "HISS": 1.18, "r²SCAN": 0.69}, "doubts_on_the_cross_section": "The coupling along the line is very weak, as it is where symmetry forbids it, so other vibrations, or a band just past the edge, may carry the capture.", "direct_multiphonon_cross_section_at_300_K_cm²": {"HSE06": 8.5e-20, "DD-r²SCAN": 1.5e-19, "HISS": 1.2e-19, "r²SCAN": 7e-21}, "its_range_among_the_hybrids_in_decades": 0.2, "in_HSE06": {"coupling_eV_per_u½Å": 0.0011, "coupling_taken_at": "v_O–v_O(-2)", "Sommerfeld_factor_at_300_K": 0.009, "coefficient_at_300_K_cm³_per_s": 8e-13, "cross_section_cm²": {"150 K": 2.4e-20, "450 K": 1.4e-19}, "its_activation_energy_near_300_K_eV": 0.04}}, "hole_capture": {"reaction": "v_O–v_O(-2) + h⁺ → v_O–v_O(-1)", "centre": "attractive", "energy_released_eV": {"HSE06": 5.31, "DD-r²SCAN": 5.87, "HISS": 6.07, "r²SCAN": 4.45}, "barrier_on_the_curves_eV": {"HSE06": "over 2.5", "DD-r²SCAN": "over 2.5", "HISS": "over 2.5", "r²SCAN": "over 2.5"}, "Marcus's_barrier_eV": {"HSE06": "over 2.5", "DD-r²SCAN": "over 2.5", "HISS": "over 2.5", "r²SCAN": "over 2.5"}, "emitted_light_eV": {"HSE06": 4.68, "DD-r²SCAN": 5.21, "HISS": 5.39, "r²SCAN": 3.9}, "its_width_at_0_K_eV": {"HSE06": 0.43, "DD-r²SCAN": 0.44, "HISS": 0.44, "r²SCAN": 0.42}, "absorbed_light_that_frees_the_carrier_eV": {"DD-r²SCAN": 6.49}, "doubts_on_the_cross_section": "In HSE06 the capture releases over three times its relaxation energy, where one vibration gives far too little, and other routes usually take over. The coupling along the line is very weak, as it is where symmetry forbids it, so other vibrations, or a band just past the edge, may carry the capture. An attractive centre often captures much faster through its hydrogen-like states.", "direct_multiphonon_cross_section_at_300_K_cm²": {"HSE06": "under 1e-24", "DD-r²SCAN": "under 1e-24", "HISS": "under 1e-24", "r²SCAN": "under 1e-24"}, "in_HSE06": {"coupling_eV_per_u½Å": 0.0001, "coupling_taken_at": "v_O–v_O(-1)", "Sommerfeld_factor_at_300_K": 30.0}}, "agreement_between_methods": {"the_level_lies": {"in the gap's upper half": "HSE06, DD-r²SCAN, HISS and r²SCAN"}, "the_lower_barrier_on_the_curves_is": {"the electron's": "HSE06, DD-r²SCAN, HISS and r²SCAN"}, "the_electron's_capture_is": {"not inverted": "HSE06, HISS and r²SCAN", "inverted": "DD-r²SCAN"}, "the_hole's_capture_is": {"inverted": "HSE06, DD-r²SCAN, HISS and r²SCAN"}, "range_of_λ_among_the_hybrids_as_percent_of_its_mean": 7}, "atoms_in_HSE06": {"orbital_that_takes_the_carrier": "By Löwdin's projections at x = 0.5 and one k-point, which can make like atoms differ, it has 26% on Hf2 (mostly d), 26% on Hf1 (mostly d), 10% on Hf3 (mostly d) and 10% on Hf4 (mostly d), and 3% on the half of the atoms that is furthest from the defect.", "bonds_and_near_distances_that_change_most_Å_from_-1_to_-2": ["Hf1–Hf2 3.311 → 3.161", "Hf3–Hf2 3.310 → 3.232", "Hf1–Hf4 3.310 → 3.233", "Hf2–O15 2.253 → 2.330", "Hf1–O14 2.253 → 2.330", "Hf3–O12 2.195 → 2.237", "Hf4–O13 2.195 → 2.236", "Hf2–O10 2.093 → 2.134", "O9–Hf1 2.093 → 2.134"], "shortest_distances_between_a_vacancy's_neighbours_Å": ["Hf–Hf 3.31 → 3.16 (3.56 in the perfect crystal)", "Hf–Hf 3.31 → 3.23 (3.44 in the perfect crystal)", "Hf–Hf 3.31 → 3.23 (3.44 in the perfect crystal)", "Hf–Hf 3.31 → 3.24 (3.41 in the perfect crystal)", "Hf–Hf 3.31 → 3.24 (3.41 in the perfect crystal)", "Hf–Hf 3.41 → 3.37 (3.44 in the perfect crystal)"], "columns": "atom | place at x = 0, in Å from the defect's middle | move to x = 1, in Å | moments at x = 0 and 1, in μB | Bader charges likewise", "nearest_atoms": ["Hf1 | 0.84 0.18 1.42 | -0.04 -0.02 -0.06 | 0.28 0.00 | 2.04 1.88", "Hf2 | -0.84 -0.18 -1.42 | 0.04 0.02 0.06 | 0.28 0.00 | 2.04 1.88", "Hf3 | 1.31 2.31 -1.07 | 0.00 -0.04 0.02 | 0.08 0.00 | 2.05 1.96", "Hf4 | -1.31 -2.31 1.07 | 0.00 0.04 -0.02 | 0.08 0.00 | 2.05 1.96", "Hf5 | 1.33 -2.79 -1.09 | 0.00 0.03 0.00 | 0.03 0.00 | 2.60 2.54", "Hf6 | -1.33 2.79 1.09 | 0.00 -0.03 0.00 | 0.03 0.00 | 2.60 2.54", "O1 | -2.03 -1.74 -0.82 | 0.00 -0.01 -0.02 | 0.01 0.00 | -1.38 -1.38", "O2 | 2.03 1.74 0.82 | 0.00 0.01 0.02 | 0.01 0.00 | -1.38 -1.38", "O3 | -0.68 1.33 2.46 | -0.01 0.00 0.02 | 0.01 0.00 | -1.43 -1.43", "O4 | 0.68 -1.33 -2.46 | 0.01 0.00 -0.02 | 0.01 0.00 | -1.43 -1.43", "O5 | -0.19 -1.34 2.69 | -0.01 0.00 0.00 | 0.01 0.00 | -1.42 -1.42", "O6 | 0.19 1.34 -2.69 | 0.01 0.00 0.00 | 0.01 0.00 | -1.42 -1.42", "O7 | 0.23 3.90 0.12 | -0.01 0.00 0.00 | 0.00 0.00 | -1.42 -1.43", "O8 | -0.23 -3.90 -0.12 | 0.01 0.00 0.00 | 0.00 0.00 | -1.42 -1.43", "O9 | 2.61 -0.88 1.78 | 0.00 -0.01 -0.01 | 0.01 0.00 | -1.37 -1.37", "O10 | -2.61 0.88 -1.78 | 0.00 0.01 0.01 | 0.01 0.00 | -1.37 -1.37", "O11 | -2.57 -0.91 1.86 | -0.04 -0.02 0.03 | 0.02 0.00 | -1.36 -1.36", "O12 | 0.67 3.85 -2.50 | -0.01 0.00 0.00 | 0.00 0.00 | -1.41 -1.41", "O13 | -0.67 -3.85 2.50 | 0.01 0.00 0.00 | 0.00 0.00 | -1.41 -1.41", "O14 | 1.63 0.87 3.41 | 0.00 0.00 0.00 | 0.00 0.00 | -1.35 -1.35", "O15 | -1.63 -0.87 -3.41 | 0.00 0.00 0.00 | 0.00 0.00 | -1.35 -1.35"]}, "curves_in_HSE06": {"columns": "x | Q in u½Å | the cell's energy in eV above its own minimum, of v_O–v_O(-1) | of v_O–v_O(-2). Brackets mark a point that the curve leaves out, as one charge's electrons are changing their state there or before it, and a dash one that wasn't obtained.", "points": ["-3.85 | -7.52 | 3.583 | –", "-2.08 | -4.06 | 1.267 | –", "-1.34 | -2.62 | 0.592 | (1.382)", "-0.64 | -1.24 | 0.136 | 0.788", "0.00 | 0.00 | 0.000 | 0.313", "0.25 | 0.49 | 0.021 | 0.179", "0.50 | 0.98 | 0.086 | 0.080", "0.75 | 1.47 | 0.195 | 0.020", "1.00 | 1.95 | 0.349 | 0.000", "1.66 | 3.24 | 0.972 | 0.146", "2.33 | 4.55 | 1.943 | 0.610", "2.99 | 5.85 | 3.267 | 1.409", "3.68 | 7.19 | 5.022 | 2.611"]}, "host_crystal": {"primitive_cell_Å": ["5.1136 0.0000 -0.0068", "0.0000 5.1816 0.0000", "-0.8647 0.0000 5.2237"], "supercell_matrix": [[-1, 2, -1], [1, 2, 1], [2, -1, -1]], "nearest_image_Å": 12.4, "means_over_directions_in_r²SCAN": {"optical_permittivity": 4.55, "static_permittivity": 17.6, "mean_longitudinal_optical_phonon_meV": 83}, "masses_of_one_band_and_valley_in_HSE06": {"electron": {"density_of_states": 1.6, "harmonic_mean": 1.3}, "hole": {"density_of_states": 3.1, "harmonic_mean": 2.7}}}, "notes_on_the_results": {"notes_with_values_in_HSE06_unless_they_name_another_method": ["In the search for starts v_O–v_O(-2) had another spin within 0.1 eV, so its spin is undecided.", "At its own structure v_O–v_O(-2) has a lower electronic state than the one whose values are given: by 0.04 eV in DD-r²SCAN (net spin 0 μB).", "At the other charge's structure v_O–v_O(-2) has a lower electronic state than the one whose values are given: by 0.08 eV in DD-r²SCAN (net spin 0 μB)."]}, "run_times": ["HSE06 relaxation and search for lower electronic states in our DFT code, 3 runs (142 atoms): 32 to 187 s each on one H100.", "HSE06 in our DFT code: both charges' relaxations, the points of both curves, and the searches for lower electronic states (142 atoms): 422 s on one H100.", "HSE06 relaxation of the perfect supercell, and band edges in the primitive cell, in our DFT code (144 atoms): 19 s on one H200.", "HSE06 electron–phonon couplings with the band edges in our DFT code (142 atoms): 162 s on one H100.", "DD-r²SCAN in our DFT code: both charges' relaxations, the points of both curves, and the searches for lower electronic states (142 atoms): 955 s on one H100.", "DD-r²SCAN relaxation of the perfect supercell, and band edges in the primitive cell, in our DFT code (144 atoms): 17 s on one H200.", "HISS in our DFT code: both charges' relaxations, the points of both curves, and the searches for lower electronic states (142 atoms): 504 s on one H100.", "HISS relaxation of the perfect supercell, and band edges in the primitive cell, in our DFT code (144 atoms): 49 s on one H200.", "r²SCAN in our DFT code: both charges' relaxations, the points of both curves, and the searches for lower electronic states (142 atoms): 2,749 s on 32 vCPUs (AMD EPYC 9755).", "r²SCAN relaxation of the perfect supercell, and band edges in the primitive cell, in our DFT code (144 atoms): 20 s on 32 vCPUs (AMD EPYC)."]}